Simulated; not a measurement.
{"formula": "ScFeZn", "space_group": "Imma", "property": "relaxed structure and formation energy", "method": {"name": "r²SCAN", "program": "dft", "known_error": "On magnetic metals in our tests, it missed measured formation enthalpies by 0.08 eV per atom and volumes by 2% on average. Its competing phases and elements may have used any of our builds. Put on one zero, their energies agreed within 0.13 meV per atom in nine of ten, but about one magnetic run in fifty ended in another state."}, "notes": ["A learned potential took the relaxation's first steps, and DFT finished it. No distortion of lower symmetry was looked for, except any that an order of spins or orbitals brings, so the crystal may be unstable against one.", "The hull is built from a list of measured and predicted phases of these elements, in the same method. Most of those were relaxed by a learned potential and then loosely by DFT, which in a few left the potential's cell as it was.", "In our tests the cohesive energies of 22 transition metals missed by 0.4 eV per atom on average, and a compound carries its elements' errors in proportion.", "The states at the Fermi level are averaged over about 0.1 eV.", "The formation energy is relative to hcp Sc (ferromagnetic in r²SCAN, unlike the real metal; the moments lower that metal by about 40 meV per Sc atom), ferromagnetic bcc Fe and hcp Zn.", "Our list of phases has no other structure of this formula, so none was compared.", "r²SCAN puts the magnetic metals Cr, Fe and Co too low in energy beside many of their compounds, so one that has been made can seem unstable, most of all where that element is among its competing phases. In our tests, the formation energies of CoSb, Co₂P, Zr₂Co, HfCo₂, FeGe, FeSi and Cr₃Si lay about 0.1 to 0.2 eV per atom above measured ones, but those of Pt's alloys with Cr or Fe (CrPt₃, FePt, FePt₃ and Fe₃Pt) lay about as far below.", "r²SCAN can give a metal moments that are too large, or that the real one lacks, and can choose the wrong order."], "caution": "Some of these results are doubtful; see the notes after them.", "structure": {"cell": {"a": 5.053, "b": 5.14, "c": 7.247}, "sites": [["Sc", "4e", 0, 0.25, 0.6171], ["Fe", "4c", 0.25, 0.25, 0.25], ["Zn", "4a", 0, 0, 0]], "relaxed_in": "r²SCAN", "before_relaxation": {"source": "a calculated one from the Alexandria database", "space_group": "Imma", "cell": {"a": 5.027, "b": 5.106, "c": 7.191}, "sites": [["Sc", "4e", 0, 0.25, 0.6159], ["Fe", "4c", 0.25, 0.25, 0.25], ["Zn", "4a", 0, 0, 0]]}}, "values": {"formation_energy_eV_per_atom": -0.195, "energy_above_hull_meV_per_atom": 91, "cohesive_energy_eV_per_atom": 3.58, "band_gap_eV": 0.0, "states_at_fermi_level_per_eV_per_atom": 0.64, "unenhanced_sommerfeld_coefficient_mJ_per_K2_per_mol_of_atoms": 1.5, "density_g_per_cm3": 5.86, "volume_Å3_per_atom": 15.69, "magnetic_order": "antiferromagnetic", "kind_of_order_is_decided_in_this_method": true, "net_moment_μB_per_formula_unit": 0.0, "dimensions_of_bonding": 3, "is_polar": false, "nearest_neighbours_Å": {"Fe–Fe": 2.53, "Fe–Zn": 2.56, "Sc–Fe": 2.94}, "neighbours": {"Sc": "6 Fe (2 at 2.94 and 4 at 3.02 Å), 6 Zn (4 at 2.96 and 2 at 3.06 Å) and 4 Sc (2 at 3.08 and 2 at 3.18 Å)", "Fe": "2 Fe at 2.53 Å, 4 Zn at 2.56 Å and 6 Sc (2 at 2.94 and 4 at 3.02 Å) [icosahedron]", "Zn": "4 Fe at 2.56 Å, 2 Zn at 2.57 Å and 6 Sc (4 at 2.96 and 2 at 3.06 Å) [icosahedron]"}, "lowest_mixture_of_other_formulas": [{"formula": "ScFe2", "space_group": "Fd-3m", "share_of_atoms": 0.5, "formation_energy_eV_per_atom": -0.164, "structure_is_from": "the Materials Project"}, {"formula": "ScZn2", "space_group": "P6/mmm", "share_of_atoms": 0.5, "formation_energy_eV_per_atom": -0.407, "structure_is_by_analogy": true}], "energy_above_that_mixture_meV_per_atom": 91}, "notes_on_the_results": {"notes": ["In its magnetic order, a distortion shifts atoms by up to 0.02 Å, which is averaged out in the structure that is given."]}, "run_times": {"relaxation_and_ground_state": ["The learned potential PET-OMat, first guess at the structure, which DFT may not use (6 atoms): 7 s on 4 vCPUs (Intel Xeon).", "r²SCAN single point, 2 runs (6 atoms, spin-polarised): 22 s (5×5×5 k-mesh) and 27 s (7×7×7 k-mesh, light settings) on 4 vCPUs (Intel Xeon).", "r²SCAN relaxation, 5 runs (spin-polarised): from 8 s (6 atoms, 432 k-points, 6 steps) to 45 s (24 atoms, 120 k-points, 5 steps) on 16 vCPUs, summing to 2.4 min.", "r²SCAN single point, 9 runs: from 10 s (6 atoms, 7×7×7 k-mesh, light settings) to 68 s (6 atoms, 960 k-points, spin-polarised) on 4 vCPUs, summing to 3.9 min.", "r²SCAN single point, 11 runs (spin-polarised): from 8 s (12 atoms, 192 k-points, light settings) to 61 s (24 atoms, 240 k-points) on 16 vCPUs, summing to 4.6 min.", "r²SCAN single point with band energies (24 atoms, 240 k-points, bands at 144 k-points, spin-polarised): 52 s on 16 vCPUs (AMD EPYC).", "Together these used 2.4 vCPU-hours."]}}